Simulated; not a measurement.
{"formula": "Sc4ZrN5", "space_group": "Immm", "property": "electron–phonon coupling and superconductivity", "method": {"name": "Harmonic phonons and their coupling to the electrons by linear response in r²SCAN, without spin–orbit coupling, and then the isotropic Eliashberg equations, with an assumed μ* of 0.13, the conventional value (arXiv:cond-mat/9604124), which we take at the phonons' root mean square energy", "program": "dft", "known_error": "In our tests on 39 superconductors it gave 0.3 to 5.5 times the measured transition temperature, and typically 1.3 times, on 20 its λ was typically 1.5 times the value inferred from experiment, and a few metals that hardly superconduct, or don't, got transitions of up to 12 K."}, "notes": ["The mesh of phonons stands for a supercell 13 Å wide. The electrons' smearing of 0.4 eV, with which the phonons were calculated, can hide a weak charge-density wave. For the sums over the Fermi surface, the phonons and their coupling were interpolated onto a much denser mesh.", "The anisotropic transition temperature is from equations that let the gap vary over the Fermi surface, and follow the density of states away from the Fermi level.", "A transition temperature of zero means that none was found down to 0.1 K."], "caution": "Some of these results are doubtful; see the notes after them.", "structure": {"cell": {"a": 3.193, "b": 4.508, "c": 15.97}, "sites": [["Sc", "4i", 0, 0, 0.2013], ["Sc", "4i", 0, 0, 0.3977], ["Zr", "2a", 0, 0, 0], ["N", "2d", 0.5, 0, 0.5], ["N", "4j", 0.5, 0, 0.0994], ["N", "4j", 0.5, 0, 0.2999]], "relaxed_in": "r²SCAN", "starting_structure": "a calculated one from the Alexandria database"}, "values": {"electron_phonon_coupling_lambda": 0.29, "lambda_by_the_element_that_moves": {"Sc": 0.09, "Zr": 0.03, "N": 0.17}, "three_lowest_branches_share_of_lambda_percent": 9, "most_strongly_coupled_share_of_the_zone_that_gives_half_of_lambda_percent": 34, "superconducting_temperature_K": 0.0, "superconducting_temperature_at_other_mu_star_K": {"0.10": 0.14, "0.16": 0}, "superconducting_temperature_anisotropic_K": 0.36, "sommerfeld_coefficient_with_phonon_enhancement_mJ_per_K2_per_mol_of_formula_units": 4.2, "states_of_both_spins_at_fermi_level_per_eV_per_atom": 0.14, "plasma_energy_eV": 4.2, "root_mean_square_fermi_speed_1e6_m_per_s": 0.76, "coupling_weighted_logarithmic_mean_phonon_energy_meV": 46, "coupling_weighted_root_mean_square_phonon_energy_meV": 51, "lambda_times_mean_square_phonon_energy_meV2": 750, "phonon_energy_below_which_half_of_lambda_lies_meV": 54, "highest_phonon_energy_meV": 79}, "ground_state": {"method": "r²SCAN", "program": "dft", "energy_above_hull_meV_per_atom": 4, "magnetic_order": "none"}, "notes_on_the_results": {"notes": ["With an eighth of the points on the mesh for the Fermi surface, λ comes out within 1%. The full mesh's density of states is within 3% of the converged one. The phonons' own mesh wasn't refined. The phonons were calculated directly at none of the wavevectors that would double the primitive cell, so an instability there could be missed.", "A run warned that the anisotropic equations gave gaps of both signs. An assumed μ* can then stand for too little repulsion, so their transition temperature may be too high."]}, "run_times": {"this_property": ["r²SCAN single point, 2 runs (10 atoms): 7 s (80 k-points) and 19 s (768 k-points) on 4 vCPUs (AMD EPYC).", "r²SCAN relaxation (10 atoms, 336 k-points, 4 steps): 7 s on 16 vCPUs (AMD EPYC).", "r²SCAN DFPT electron–phonon coupling with its ground state, Boltzmann resistivity and Eliashberg equations (10 atoms, 405 k-points, 15-point q-mesh, 7,680-point fine k- and q-mesh): 34 min on 60 vCPUs (AMD EPYC).", "Together these used 34 vCPU-hours."]}}